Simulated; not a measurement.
{"formula": "RhPd2Cu5", "space_group": "I4/mmm", "property": "Bader charges", "method": {"name": "r²SCAN, with Bader's analysis of the density", "program": "our DFT code", "known_error": "In our tests on over 100 crystals, our DFT code's and VASP's mean charges of an element differed by 0.01 e in the median, and by about 0.3 e at most, in perchlorates, where our DFT code's match a calculation with all the electrons."}, "notes": ["A Bader charge is not an oxidation state: in a salt it's usually smaller, and in an alloy it also counts how the atoms share the space.", "Our own script averages the atoms' charges, and gives any maximum of the density on a bond between two like atoms of a non-metal or metalloid to those atoms.", "Electrons between the atoms, as in an electride, count as an atom's unless the density has a maximum there."], "caution": "The crystal's structure or ground state is in some doubt; see the notes after the results.", "structure": {"cell": {"a": 4.187, "c": 11.603}, "sites": [["Rh", "2a", 0, 0, 0], ["Pd", "4e", 0, 0, 0.25], ["Cu", "2b", 0, 0, 0.5], ["Cu", "8g", 0, 0.5, 0.1192]], "relaxed_in": "r²SCAN", "starting_structure": "a calculated one from the Alexandria database"}, "values": {"mean_charges_e": {"Rh": -0.31, "Pd": -0.28, "Cu": 0.17}, "mean_basin_volumes_Å3": {"Rh": 15.4, "Pd": 15.6, "Cu": 11.0}}, "ground_state": {"method": "r²SCAN", "program": "our DFT code", "energy_above_hull_meV_per_atom": 61, "magnetic_order": "ferromagnetic", "kind_of_order_is_decided_in_this_method": false}, "notes_on_the_results": {"notes": ["The remaining notes are on the crystal's structure and ground state.", "The crystal's relaxation moved far from the starting structure.", "The magnetic order is undecided, since the lowest states are too close to rank with confidence. DFT often gives a metal weak moments that the real one lacks, so this one's may not be real."]}, "run_times": {"this_property": ["Our DFT code, r²SCAN single point with Bader charges (8 atoms, 864 k-points, spin-polarised): 59 s on 4 vCPUs (AMD EPYC)."]}}